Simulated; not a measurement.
{"material": "amorphous Be₀.₆Y₀.₄O₁.₂ on GaN", "family": "amorphous insulators on GaN and silicon carbide", "design": {"channel": "GaN", "host": "Be", "guest": "Y", "share": 0.4, "nitrogen": 0}, "what": "one cell of amorphous Be₀.₆Y₀.₄O₁.₂", "formula": "Be33Y22O66", "method": "Quenched from the melt with the learned potential PET-MAD, which also gave the vibrations, and relaxed with its cell in r²SCAN (our DFT code). The gap with vibrations is from one snapshot, so its difference from the gap at rest is noisy. A gap is at Γ. It passes over one filled level for every 20 anions, and up to as many empty ones that are spread over fewer than ten atoms. The optical permittivity is from r²SCAN in VASP.", "check_against_measurements": {"summary": "Barriers for holes were compared with 18 photoemission values from three groups, mostly of simple oxides on GaN. A change of insulator within one group's values was 0.63 eV off, against 1.03 eV for predicting no change, but among the metal oxides alone it was hardly better than predicting no change. Barriers for electrons failed the same check (1.6 eV off, no better than no change), and oxynitrides, the interface's own dipole and the other properties are unchecked.", "properties": {"barrier for holes": {"bar": "missed, with an error in a change of 0.63 eV, where 0.5 was allowed and predicting no change gives 1.03", "least_change_taken_as_resolved": "0.65 eV"}}, "failed": {"barrier for electrons": "an error in a change of 1.63 eV, against a bar of 0.50 and 1.60 for predicting no change"}}, "known_limit": "Against 12 measured cases on GaN and SiC, ten of this method's conduction edges were within about 0.8 eV, as often high as low. MgO's was about 3 eV too low, and that of an oxide of Al and Ti 1.5 eV too high. So a change in the barrier for electrons between insulators was no better than predicting none.", "caveats": ["By our own rule, a cell is partly crystallised if its cations' strongest Bragg peak is over half a perfect crystal's. Glassy ones have 0.15 to 0.4 of it, and some lie between.", "The hybrid's gaps of these glasses can miss those of real films by about 2 eV either way. Silica's is 9.9 eV against a measured 8.9 (Afanas'ev and Stesmans, 2000), and MgO's barriers on GaN are 2.3 eV for holes and 0.1 for electrons, against a measured 1.2 and 2.8 (Supardan and colleagues, 2019)."], "quench_ps": 14.4, "partly_crystallised": false, "density_g_cm3": 4.125, "optical_permittivity_zz": 3.374, "gap_ev": {"r2scan": 4.919, "hse06": 5.964, "dielectric_dependent_pbe0": 7.147, "dielectric_dependent_pbe0_with_vibrations": 6.706}, "cations": {"Be": {"anions_around": 3.576, "median_bond_angstrom": 1.596}, "Y": {"anions_around": 7.136, "median_bond_angstrom": 2.343}}, "largest_force_left_ev_angstrom": 0.034, "structure_from_learned_potential": {"lattice_angstrom": [[11.003, 0.0, 0.0], [0.0, 11.003, 0.0], [0.0, 0.0, 11.003]], "sites_fractional": [["O", 0.6991, 0.858, 0.9367], ["Be", 0.1873, 0.5442, 0.3426], ["O", 0.7903, 0.5718, 0.6629], ["O", 0.2076, 0.3107, 0.476], ["Be", 0.6231, 0.948, 0.8499], ["O", 0.0269, 0.2004, 0.9483], ["Be", 0.3048, 0.3232, 0.9997], ["Y", 0.5128, 0.2137, 0.7769], ["O", 0.8247, 0.0231, 0.5387], ["Be", 0.0969, 0.6388, 0.7558], ["Y", 0.1443, 0.4615, 0.5799], ["O", 0.016, 0.5312, 0.7285], ["O", 0.0763, 0.0725, 0.2414], ["Y", 0.9236, 0.6502, 0.5276], ["O", 0.5884, 0.7118, 0.4161], ["O", 0.9391, 0.585, 0.1079], ["O", 0.2347, 0.4352, 0.2593], ["O", 0.0382, 0.1328, 0.5313], ["Be", 0.1963, 0.9163, 0.4601], ["Be", 0.1651, 0.959, 0.2213], ["O", 0.43, 0.6965, 0.6017], ["O", 0.1153, 0.3075, 0.7433], ["O", 0.631, 0.3488, 0.6836], ["O", 0.1347, 0.9129, 0.0843], ["O", 0.1228, 0.8763, 0.3345], ["Be", 0.7769, 0.1953, 0.3614], ["Y", 0.5711, 0.3445, 0.1018], ["Y", 0.154, 0.2468, 0.2905], ["Be", 0.3019, 0.676, 0.5304], ["Be", 0.6805, 0.0458, 0.205], ["Y", 0.5487, 0.7273, 0.9893], ["Be", 0.3501, 0.4939, 0.8492], ["O", 0.9391, 0.781, 0.7074], ["Be", 0.0966, 0.1979, 0.8281], ["Be", 0.8044, 0.9608, 0.9028], ["Y", 0.7464, 0.3935, 0.5296], ["O", 0.2252, 0.2389, 0.0818], ["Be", 0.1684, 0.812, 0.657], ["O", 0.5053, 0.8756, 0.8044], ["Y", 0.9208, 0.453, 0.262], ["O", 0.1954, 0.6627, 0.2466], ["O", 0.7914, 0.5352, 0.3925], ["O", 0.6516, 0.9064, 0.2029], ["Y", 0.7355, 0.7589, 0.751], ["O", 0.5415, 0.5235, 0.0056], ["Y", 0.393, 0.379, 0.4012], ["O", 0.2833, 0.4547, 0.9687], ["Be", 0.5214, 0.6284, 0.5149], ["O", 0.5916, 0.0825, 0.6278], ["Be", 0.254, 0.7386, 0.8722], ["Be", 0.501, 0.3937, 0.6279], ["Y", 0.2254, 0.1654, 0.6116], ["O", 0.6619, 0.2773, 0.933], ["O", 0.0056, 0.3113, 0.1465], ["O", 0.0522, 0.5357, 0.4102], ["Be", 0.2747, 0.8866, 0.0531], ["Be", 0.2466, 0.9899, 0.8157], ["O", 0.5725, 0.649, 0.7936], ["O", 0.4824, 0.7006, 0.1814], ["O", 0.8299, 0.7904, 0.4331], ["O", 0.2415, 0.8527, 0.7691], ["O", 0.4274, 0.417, 0.7563], ["O", 0.9413, 0.3544, 0.5966], ["Be", 0.5641, 0.1547, 0.5044], ["Y", 0.4804, 0.8555, 0.2993], ["O", 0.3229, 0.9838, 0.9527], ["O", 0.366, 0.062, 0.7446], ["O", 0.7532, 0.4095, 0.1493], ["Y", 0.6517, 0.4723, 0.8356], ["Y", 0.3432, 0.5614, 0.1327], ["O", 0.6603, 0.2347, 0.4309], ["Be", 0.8246, 0.6224, 0.036], ["Be", 0.9901, 0.7994, 0.838], ["Be", 0.6961, 0.7914, 0.4724], ["O", 0.7926, 0.0849, 0.9891], ["O", 0.5349, 0.4887, 0.5181], ["O", 0.1328, 0.0733, 0.7774], ["O", 0.3319, 0.6299, 0.8152], ["Y", 0.6417, 0.5849, 0.2603], ["O", 0.5024, 0.0298, 0.417], ["O", 0.4255, 0.2614, 0.9765], ["Be", 0.7097, 0.9972, 0.6207], ["Be", 0.2107, 0.7692, 0.3331], ["O", 0.7535, 0.9762, 0.7645], ["Be", 0.378, 0.0883, 0.3899], ["Y", 0.4562, 0.9257, 0.6087], ["O", 0.811, 0.6128, 0.8947], ["O", 0.2808, 0.0319, 0.4746], ["O", 0.7974, 0.089, 0.2701], ["Y", 0.9635, 0.995, 0.6746], ["O", 0.2945, 0.7485, 0.014], ["O", 0.1677, 0.6717, 0.6298], ["O", 0.4897, 0.4547, 0.245], ["O", 0.7254, 0.6924, 0.1122], ["O", 0.0936, 0.7094, 0.8799], ["O", 0.8699, 0.395, 0.8283], ["O", 0.2863, 0.5519, 0.4591], ["O", 0.9423, 0.9127, 0.902], ["Be", 0.8796, 0.5372, 0.7861], ["Be", 0.9807, 0.3755, 0.7337], ["Be", 0.444, 0.6629, 0.7381], ["Be", 0.6532, 0.1309, 0.9916], ["O", 0.8988, 0.8621, 0.1686], ["O", 0.5562, 0.0605, 0.9093], ["O", 0.4425, 0.2601, 0.5645], ["O", 0.3234, 0.9394, 0.1967], ["O", 0.3011, 0.7945, 0.4394], ["O", 0.6523, 0.8558, 0.5876], ["O", 0.8913, 0.2797, 0.3885], ["Be", 0.4345, 0.9881, 0.8611], ["Be", 0.9614, 0.2461, 0.5089], ["O", 0.3548, 0.1907, 0.2958], ["Y", 0.9689, 0.0257, 0.075], ["Be", 0.7619, 0.8264, 0.1539], ["Y", 0.852, 0.2972, 0.9968], ["Be", 0.0939, 0.2639, 0.0524], ["Y", 0.0702, 0.7271, 0.0933], ["Y", 0.9247, 0.9643, 0.3727], ["Y", 0.3893, 0.1103, 0.1029], ["O", 0.5965, 0.1379, 0.1317], ["O", 0.1044, 0.8963, 0.5676]]}, "structure_after_r2scan": {"lattice_angstrom": [[10.896, 0.04, -0.053], [0.04, 11.324, 0.081], [-0.053, 0.081, 10.798]], "sites_fractional": [["O", 0.7113, 0.8645, 0.953], ["Be", 0.1832, 0.5433, 0.351], ["O", 0.7837, 0.5673, 0.6689], ["O", 0.1902, 0.3112, 0.4739], ["Be", 0.6278, 0.9469, 0.8599], ["O", 0.0237, 0.1978, 0.9487], ["Be", 0.3021, 0.3269, 0.9883], ["Y", 0.5179, 0.2056, 0.7629], ["O", 0.8225, 0.005, 0.5306], ["Be", 0.0734, 0.6574, 0.7497], ["Y", 0.159, 0.4597, 0.5965], ["O", 0.0158, 0.5348, 0.7246], ["O", 0.0785, 0.0731, 0.2455], ["Y", 0.9143, 0.6251, 0.5268], ["O", 0.5864, 0.7069, 0.4159], ["O", 0.939, 0.5946, 0.1219], ["O", 0.2289, 0.437, 0.2648], ["O", 0.0308, 0.1415, 0.5522], ["Be", 0.1986, 0.9178, 0.4597], ["Be", 0.1674, 0.9632, 0.2237], ["O", 0.4326, 0.6864, 0.6065], ["O", 0.1121, 0.3087, 0.7468], ["O", 0.6244, 0.3477, 0.6807], ["O", 0.1332, 0.9207, 0.0852], ["O", 0.1219, 0.8732, 0.3316], ["Be", 0.7894, 0.1862, 0.3525], ["Y", 0.5648, 0.3476, 0.0938], ["Y", 0.1507, 0.2459, 0.2881], ["Be", 0.2999, 0.6736, 0.5403], ["Be", 0.6784, 0.0453, 0.1961], ["Y", 0.5196, 0.7282, 0.9757], ["Be", 0.3885, 0.5146, 0.8871], ["O", 0.9593, 0.7665, 0.7149], ["Be", 0.0956, 0.1972, 0.8281], ["Be", 0.8106, 0.9658, 0.901], ["Y", 0.7375, 0.3796, 0.5206], ["O", 0.2262, 0.2443, 0.0777], ["Be", 0.1679, 0.8128, 0.6577], ["O", 0.5094, 0.8776, 0.8161], ["Y", 0.9257, 0.4538, 0.2603], ["O", 0.1908, 0.6618, 0.2575], ["O", 0.7889, 0.5236, 0.3914], ["O", 0.6427, 0.9113, 0.1869], ["Y", 0.7489, 0.7567, 0.7623], ["O", 0.5151, 0.5185, 0.9887], ["Y", 0.3858, 0.3781, 0.4037], ["O", 0.2851, 0.4579, 0.9722], ["Be", 0.5184, 0.6222, 0.5125], ["O", 0.5914, 0.0727, 0.6148], ["Be", 0.2541, 0.7442, 0.882], ["Be", 0.4922, 0.4095, 0.6349], ["Y", 0.2264, 0.1663, 0.611], ["O", 0.66, 0.2774, 0.9272], ["O", 0.0056, 0.3148, 0.1429], ["O", 0.0519, 0.5303, 0.4176], ["Be", 0.2731, 0.896, 0.0569], ["Be", 0.2485, 0.9911, 0.8159], ["O", 0.5881, 0.6582, 0.7976], ["O", 0.4784, 0.6937, 0.1816], ["O", 0.8269, 0.7747, 0.4356], ["O", 0.2402, 0.8562, 0.772], ["O", 0.4477, 0.4808, 0.7522], ["O", 0.9337, 0.3604, 0.5942], ["Be", 0.5952, 0.1087, 0.4746], ["Y", 0.4823, 0.8498, 0.2912], ["O", 0.3256, 0.988, 0.9543], ["O", 0.3706, 0.0548, 0.7396], ["O", 0.7493, 0.4162, 0.137], ["Y", 0.6552, 0.4777, 0.8269], ["Y", 0.3334, 0.5603, 0.14], ["O", 0.6667, 0.2164, 0.4219], ["Be", 0.8239, 0.6218, 0.0407], ["Be", 0.0047, 0.8074, 0.8447], ["Be", 0.6928, 0.7804, 0.4771], ["O", 0.7937, 0.0886, 0.9823], ["O", 0.5352, 0.4852, 0.5101], ["O", 0.1376, 0.0773, 0.7804], ["O", 0.3593, 0.6524, 0.8489], ["Y", 0.6396, 0.5848, 0.2559], ["O", 0.5082, 0.0196, 0.4017], ["O", 0.42, 0.2615, 0.9563], ["Be", 0.7089, 0.9821, 0.619], ["Be", 0.208, 0.766, 0.3423], ["O", 0.7519, 0.9694, 0.7641], ["Be", 0.3794, 0.0797, 0.3798], ["Y", 0.452, 0.9079, 0.616], ["O", 0.8228, 0.6106, 0.8977], ["O", 0.283, 0.0312, 0.4719], ["O", 0.8018, 0.0816, 0.2611], ["Y", 0.967, 0.9978, 0.6719], ["O", 0.2922, 0.762, 0.028], ["O", 0.1747, 0.6757, 0.6353], ["O", 0.4869, 0.4523, 0.2425], ["O", 0.7149, 0.6897, 0.1023], ["O", 0.099, 0.7112, 0.8897], ["O", 0.8713, 0.3967, 0.8294], ["O", 0.2875, 0.5512, 0.4653], ["O", 0.9496, 0.9208, 0.8944], ["Be", 0.8835, 0.5349, 0.7898], ["Be", 0.9777, 0.375, 0.7321], ["Be", 0.4529, 0.6294, 0.7402], ["Be", 0.6538, 0.137, 0.9866], ["O", 0.8911, 0.8617, 0.1554], ["O", 0.5599, 0.0623, 0.9068], ["O", 0.3992, 0.2988, 0.6066], ["O", 0.3241, 0.9518, 0.2018], ["O", 0.301, 0.7957, 0.4479], ["O", 0.6507, 0.8477, 0.5913], ["O", 0.8962, 0.2745, 0.3827], ["Be", 0.4381, 0.9917, 0.8619], ["Be", 0.9666, 0.2546, 0.5102], ["O", 0.3578, 0.1934, 0.2994], ["Y", 0.9684, 0.03, 0.0774], ["Be", 0.7459, 0.8325, 0.1082], ["Y", 0.8492, 0.2953, 0.9952], ["Be", 0.0927, 0.2658, 0.0478], ["Y", 0.0652, 0.7388, 0.1034], ["Y", 0.9141, 0.9384, 0.3633], ["Y", 0.3893, 0.1165, 0.098], ["O", 0.5971, 0.1457, 0.1281], ["O", 0.1055, 0.9013, 0.5678]]}, "run_times": ["r²SCAN and HSE06 on the channel's crystal in our DFT code (4 atoms): 11 s on 16 vCPUs (Intel Xeon).", "melt, quench and vibrations of the glass with PET-MAD, 6 runs (121 atoms): 1,148 to 1,803 s each on 4 vCPUs (AMD EPYC, Intel Xeon).", "r²SCAN relaxation of the glass in our DFT code, 6 runs (121 atoms): 194 to 363 s each on 16 vCPUs (Intel Xeon).", "levels of the glass in our DFT code, once with HSE06 and twice with dielectric-dependent PBE0, 6 runs (121 atoms): 228 to 395 s each on 16 vCPUs (Intel Xeon).", "melt and quench of the insulator on the channel with PET-MAD, 10 runs (309 atoms): 752 to 1,524 s each on 16 vCPUs (AMD EPYC, Intel Xeon).", "r²SCAN relaxation of the stack in our DFT code, 10 runs (399 atoms): 554 to 1,122 s each on 16 vCPUs (Intel Xeon)."]}